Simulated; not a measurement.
{"what": "Modifying a surface, as before an etch: added HBr, on bare Cu₂O(111)", "coverage": "1 HBr molecule in the cell, which is 0.8 per nm², or 1/4 for each (1×1) cell of the unreconstructed face", "series": "The coverage changes, through 1, 3, 6, 9 and 12 in the cell.", "method": "Plane-wave PAW DFT in our DFT code, with a smooth cutoff centred on 570 eV, a Γ-centred 2×2 mesh, a dipole correction, and Gaussian smearing of 0.02 eV, extrapolated to zero. Slabs and gases were relaxed in r²SCAN+rVV10. RPBE, rev-vdW-DF2 and HSE06 are single points on the r²SCAN+rVV10 structures and lattice, and of those only rev-vdW-DF2 has dispersion. The cell keeps the untreated lattice, so a modified layer can be strained. Energies have no zero-point, thermal or spin–orbit terms, and none is a barrier. Each slab's energy had a search for lower electronic states, spin-polarised ones included (a lighter one in HSE06). Each gas is the lowest of a few shapes, in each functional's own lowest spin, which needn't be the measured ground state.", "starting_surface": "Cu₆₄O₃₂, over 124.0 Å². The slab was cut from the bulk crystal, with 4 trilayers, of which the lowest 2 are held. Its back is bare and relaxed. This is the stoichiometric face, whose singly bonded Cu have sunk sideways, 1.6 Å from their sites, and move easily. A face without them may be more stable, and wasn't tried.", "search": "Basin hopping with short anneals, on the learned potentials PET-MAD-XS and PET-MAD-S (1.6), which have no spin, tried 4,277 structures, with the added atoms on the surface, in its bonds and beneath it. The lowest structures with other added elements were also tried here, first on a learned potential. The surface's own atoms could move, but none was added or lost. A structure didn't count if a molecule had come off (but for a hydride that hydrogen bonds hold), if two like added atoms had bonded, if one lay among the held atoms, or if it stood over 6 Å above the starting top. DFT calculated 17 of them and relaxed 5, with PET-MAD-S choosing the optimiser's steps. DFT ranked them without spin, apart from the few that had a search for lower states, and then tried 1 of the others again with spin. The lowest in this cell needn't be the real surface's form, nor one that it can reach.", "known_errors": "This surface's values haven't been checked against measurements. On elemental metals, r²SCAN+rVV10 overbound 14 measured adatoms by a mean 12% of their bonds (0.41 eV), and RPBE erred by 5%. Against nine measured enthalpies of reactions among main-group gases, the bare electronic energies were off by a mean 2% (0.16 eV) in r²SCAN+rVV10, 8% in RPBE, 5% in rev-vdW-DF2 and 2% in HSE06. Against four of tungsten's fluorides, which also lack spin–orbit coupling, r²SCAN+rVV10 overbound by a mean 7% (0.9 eV). Removal energies haven't been checked against measurements, and aren't etch rates. They can jump by several eV between coverages, with how well the hole heals. Of about 1,600 whose remaining atoms another calculation also reached, a fifth were over 10% lower with the rest in its lowest known form. RPBE's removal energies can be far below the others'. In one test each on Si, TiN and HfO₂, relaxing the slabs in RPBE at its own volume raised them by 1, 5 and 19% (up to 0.65 eV), which closed under a fifth of that difference. A second search, twice as hard and from another seed, ended over 0.05 eV a cell above or below the first in 3 of 78 plain overlayers, and in 33 of 76 rebuilt layers. Those 33 differed by a median 3% of the mean reaction energy (0.04 eV), and four by over 10%. On the same structures and one k-point, VASP differed from our DFT code by a mean 0.7% in both 173 reaction energies (0.01 eV) and 100 removal energies (0.03 eV). Lower structures can still have been missed. A rebuilt layer's shift of levels depends on the structure that its search ended in, which all the methods share. In 76 such layers a second search moved it by a mean 22% (0.24 eV) in r²SCAN+rVV10, and by up to 2 eV, with a change of sign. It moved 78 plain overlayers' shifts by a mean 4%, and seven of those by 0.05 to 0.5 eV. ", "doubts": ["Some of these results are doubtful; see the notes after them."], "lowest_structure_in_r²SCAN+rVV10": "Back bonds broken in the cell: 10. Added atoms that lie beneath a neighbour, other than H on N, O or a halogen: 0. Atoms other than H, N, O, S and halogens that lie over 1.2 Å from the starting places that they best match: 4 Cu (up to 2.5 Å; 1 lifted by over 1.5 Å, and at most 1.5). Still whole: 0 of the 1 HBr. New bonds among the surface's own atoms: 13 Cu–Cu and 2 Cu–O.", "reaction_energies_eV (negative is downhill)": [{"reaction": "HBr(g) → HBr(surface, split or whole)", "mean_from_the_starting_surface": {"r²SCAN+rVV10": -2.51, "RPBE": -2.19, "rev-vdW-DF2": -2.36, "HSE06": -1.7}, "methods_on_its_sign": "they agree"}], "taking_off_an_atom": {"about": "The energy to take one atom of the surface into the gas, alone or with ligands from within 5 Å. PET-MAD-S ranked up to 12 unlike atoms that have enough within that reach, mostly with only their own and the nearest others, and DFT relaxed what the easiest of those left behind. That had no further search, so each value is an upper bound on its reaction's energy in this cell. A lone atom was taken from a modified site. Bonds and moves are net changes, since a like atom can drop into the hole. Only these products were tried.", "from_this_surface": [{"leaves_as": "CuBr(g)", "its_unpaired_electrons_in_r²SCAN+rVV10": 0, "energy_eV": {"r²SCAN+rVV10": 3.77, "RPBE": 2.13, "rev-vdW-DF2": 3.14, "HSE06": 2.95}, "methods_on_the_sign": "they agree", "bonds_cut": {"Cu–O": 1, "Cu–Cu": 4, "Cu–Br": 1}, "its_ligands": "It had 1 of its 1 ligand already.", "atoms_tried": 10, "largest_move_of_the_rest_Å": 0.6, "doubts": ["Some of these results are doubtful; see the notes after them."], "notes_on_the_results": {"doubts": ["It has little or no gap in r²SCAN+rVV10, and the mesh was chosen for a slab with one.", "In r²SCAN+rVV10 the program warned of: unconfirmed state.", "In RPBE the program warned of: unconfirmed state.", "In rev-vdW-DF2 the program warned of: unconfirmed state."]}}]}, "the_modified_layer": {"about": "All in r²SCAN+rVV10, as means over each group. For the surface's own atoms, two numbers are the values before and after the modification. Bonds are judged by distance. A back bond joins two of the starting surface's atoms, other than H and terminal groups, and counts as broken once it's 25% longer or another atom has gone into it. ICOHP (more negative for a stronger covalent bond, and not a bond energy) and the bond order ICOBI come from our DFT code's own, still provisional projection, and compare only between bonds of the same elements. Bader's charges are left out where their basins are in doubt. Löwdin's depend on the projection, and show only trends.", "added_atoms": [{"atoms": "1 Br, bonded to 2 Cu", "height_over_those_Å": 1.38, "Bader_charge_e": -0.43, "Löwdin_charge_e": -0.38, "Br–Cu": {"length_Å": 2.32, "ICOHP_eV": -2.21, "ICOBI": 0.36}}, {"atoms": "1 H, bonded to 1 O", "height_over_those_Å": 0.36, "Bader_charge_e": 0.58, "Löwdin_charge_e": 0.42, "H–O": {"length_Å": 0.965, "ICOHP_eV": -9.34, "ICOBI": 0.8}}], "lowest_and_highest_added_atom_over_the_starting_top_Å": [1.47, 1.48], "mean_distance_to_the_nearest_like_added_atom_Å": {"Br": 11.96, "H": 11.96}, "the_surface's_atoms": [{"atoms": "1 Cu, bonded to 1 Br of the added atoms", "rise_Å": 0.51, "Bader_charge_e": [0.32, 0.52], "change_of_Löwdin_charge_e": 0.13, "back_bonds_an_atom": {"before": 5.0, "kept": 4.0, "broken": 1.0, "new": {"Cu": 2.0}}, "kept_back_bonds": {"to": "Cu, O", "length_Å": [2.37, 2.648], "ICOHP_eV": [-1.27, -0.95], "ICOBI": [0.213, 0.131]}}, {"atoms": "1 lifted Cu, bonded to 1 Br of the added atoms", "rise_Å": 1.52, "Bader_charge_e": [0.65, 0.54], "change_of_Löwdin_charge_e": -0.07, "size_of_the_Hirshfeld_moment_μB": [0, 0.15], "back_bonds_an_atom": {"before": 4.0, "kept": 2.0, "broken": 2.0, "new": {"Cu": 1.0}}, "kept_back_bonds": {"to": "Cu, O", "length_Å": [2.088, 2.236], "ICOHP_eV": [-2.32, -1.52], "ICOBI": [0.349, 0.227]}}, {"atoms": "1 O, bonded to 1 H of the added atoms", "rise_Å": 1.13, "Bader_charge_e": [-1.08, -1.14], "change_of_Löwdin_charge_e": 0.13, "back_bonds_an_atom": {"before": 3.0, "kept": 1.0, "broken": 2.0, "new": {"Cu": 1.0}}, "kept_back_bonds": {"to": "Cu", "length_Å": [1.796, 1.907], "ICOHP_eV": [-3.32, -2.33], "ICOBI": [0.438, 0.31]}}], "broken_back_bonds_in_the_cell": 10, "the_cell's_net_and_summed_absolute_moments_μB": {"after": [0.01, 1.5]}}, "levels_eV": {"about": "The edges are the highest filled and lowest empty levels on the mesh, from the vacuum over the top face. The whole slab's are often states of its untreated back, so the upper half's take only levels with a third or more of their weight above about the starting slab's middle, and can jump by 1 eV or more as a level crosses that share. They are a thin slab's, which may be surface states, and aren't the bulk's ionisation energy or electron affinity.", "edges": {"r²SCAN+rVV10": {"before": {"whole_slab": [-5.18, -4.31], "upper_half": [-5.18, -4.31]}, "after": "little or no gap, with the Fermi level at -4.98"}, "HSE06": {"before": {"whole_slab": [-5.82, -3.77], "upper_half": [-5.82, -3.77]}, "after": {"whole_slab": [-5.58, -4.98], "upper_half": [-5.58, -4.98]}}}, "rise_of_the_vacuum_level_over_the_held_atoms'_potential": {"r²SCAN+rVV10": -0.08, "RPBE": -0.04, "rev-vdW-DF2": -0.09, "HSE06": -0.04}}, "other_structures": {"others_that_r²SCAN+rVV10_relaxed_to_within_0.01_to_0.2_eV_a_cell": 2, "some_with_other_sites_or_bonds (which needn't be the next lowest)": [{"r²SCAN+rVV10_energy_above_this_one_eV_a_cell": 0.01, "added_atoms": "1 Br bonded to 2 Cu; 1 H bonded to 1 O. Broken bonds of the surface's own: 16. New ones: 22."}, {"r²SCAN+rVV10_energy_above_this_one_eV_a_cell": 0.1, "added_atoms": "1 Br bonded to 2 Cu; 1 H bonded to 1 O. Broken bonds of the surface's own: 11. New ones: 14."}]}, "structure": {"about": "Relaxed in r²SCAN+rVV10, in Cartesian Å, and without its 48 deepest atoms.", "cell": [[11.965, 0.0, 0.0], [-5.982, 10.362, 0.0], [0.0, 0.0, 28.0]], "added": ["Br 4.65 10.01 12.06", "H 1.73 6.36 12.04"], "others": ["O 2.62 6.49 11.68", "Cu 3.17 8.30 11.46", "O 5.77 3.64 10.49", "O -0.53 3.89 10.37", "O -3.30 9.07 10.22", "Cu 7.18 2.71 9.91", "Cu 2.67 5.96 9.90", "Cu 5.35 10.29 9.89", "Cu 10.05 2.88 9.84", "Cu 5.85 5.31 9.81", "Cu 4.23 3.02 9.77", "Cu 0.97 3.10 9.76", "Cu -0.38 5.57 9.75", "Cu 7.21 8.15 9.70", "Cu 2.60 0.42 9.69", "Cu -1.80 8.28 9.63", "Cu 2.82 10.16 9.59", "O 8.66 1.70 9.52", "O -0.19 7.39 9.52", "Cu 8.39 4.70 9.51", "O 2.58 2.25 9.50", "O 5.70 7.12 9.49", "Cu 1.56 8.17 9.47", "Cu 4.04 8.11 9.27", "O 5.78 0.36 8.28", "O 2.76 5.51 8.10", "O 11.67 0.35 8.10", "O -3.26 5.69 7.93", "Cu 8.72 1.93 7.67", "Cu -0.21 7.31 7.67", "Cu 2.70 2.18 7.66", "Cu 5.80 7.15 7.66", "Cu -1.67 9.93 7.54", "Cu 1.23 9.86 7.54", "Cu 5.77 2.03 7.52", "Cu 4.26 4.60 7.48", "Cu -0.29 2.11 7.47", "Cu 1.22 4.66 7.46", "Cu -4.71 9.95 7.44", "Cu -3.20 7.45 7.42", "Cu 4.19 9.84 7.39", "Cu -1.74 4.77 7.38", "Cu 2.70 7.23 7.36", "Cu 7.21 4.75 7.28", "O 5.74 3.73 6.75", "O -0.28 3.82 6.74", "O -3.18 9.17 6.73", "O 2.67 8.99 6.69"]}, "notes_on_the_results": {"doubts": ["It has little or no gap in r²SCAN+rVV10, and the mesh was chosen for a slab with one.", "In r²SCAN+rVV10 the program warned of: unconfirmed state.", "In RPBE the program warned of: unconfirmed state.", "In rev-vdW-DF2 the program warned of: unconfirmed state."]}, "run_times": ["r²SCAN+rVV10 relaxation of the starting surface in our DFT code, with other functionals' single points (96 atoms): 4,288 s on 16 vCPUs (Intel Xeon).", "r²SCAN+rVV10 relaxations of a gas in our DFT code, with other functionals' single points, 2 runs (2 atoms): 320 to 429 s each on 8 vCPUs (AMD EPYC, Intel Xeon).", "relaxations with the treatment undone, on the learned potential PET-MAD-S (1.6): 45 s on 16 vCPUs (AMD EPYC 9755).", "HSE06 single points in our DFT code, from r²SCAN+rVV10's states (96 atoms): 1,711 s on 32 vCPUs (AMD EPYC).", "basin hopping on the learned potentials PET-MAD-XS and PET-MAD-S (1.6), 2 runs (98 atoms): 1,065 to 1,430 s each on 16 vCPUs (AMD EPYC, Intel Xeon).", "r²SCAN+rVV10 relaxations of a coverage's candidates in our DFT code, with other functionals' single points, 3 runs (98 atoms): 5,351 to 16,498 s each on 16 vCPUs (AMD EPYC, AMD EPYC 9755).", "relaxations with a learned potential, and not DFT, 2 runs (98 atoms): 1 s each on one shared H100.", "r²SCAN+rVV10 relaxations of the surfaces that products leave behind, in our DFT code, with other functionals' single points (96 atoms): 27,474 s on 16 vCPUs (Intel Xeon).", "HSE06 single points in our DFT code, from r²SCAN+rVV10's states (98 atoms): 124 s on one H100."]}